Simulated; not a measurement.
{"series": "Core levels of the products of the adsorption of PhSH on Ru(0001)", "what_changes": "how the surface is ended", "about": "These values are gathered from the members' own records, and the series may have further members that aren't given here. A pair of members is compared in the methods that have both. The methods disagree on it if two put it in opposite orders, each by more than any stated margin, and it's otherwise too close to tell if one is within that margin. Signs are counted likewise. A percentage is null where the mean size is within the margin. Agreement between methods doesn't show that they're right.", "quantities": [{"quantity": "S 2p3/2 binding energy from the Fermi level, in eV", "methods_and_checks": ["Plane-wave PAW DFT in VASP 6.6.1, as the difference of total energies with and without a core hole, corrected on a surface for the hole's periodic images. Each functional takes the same structure, which r²SCAN+rVV10 in our DFT code relaxed, mostly from a learned potential's proposal. Each element's binding energies are tied to one measured line, so the functionals' agreement on their size shows little, and it's their changes between members that test them. The runs have a frozen core, and on our test molecules r²SCAN's 2p shifts of Al, Si, P and S were on average 6 to 7% larger than all-electron PySCF's, by up to 0.6 eV, and some metals' were off by as large a share or more. A small shift whose initial- and final-state parts nearly cancel can be off by a larger one. A member with unlike atoms of an element gives the sort that its note names. Unless the quantity names an element, that atom can be of another element from one member to the next, as the one that binds comes first. Outside metals each face has its own zero, its vacuum level, so a change of binding energy between faces includes that of their potentials, and spectra wouldn't show it as it stands. Members can differ in their site and coverage, and their own records have the known errors."], "members": [{"member": "bare Ru(0001)", "note": "2p3/2 of S in C6H5S, bonded to C, and to 2 Ru of the surface; its sort is unchecked against measurements", "r²SCAN": 162.4, "RPBE": 162.45, "PBEsol": 162.53}, {"member": "Ru(0001), with a quarter layer of O in hcp hollows (2×2)", "note": "2p3/2 of S in C6H5S, bonded to C, and to 2 Ru of the surface; its sort is unchecked against measurements", "r²SCAN": 162.15, "RPBE": 162.23, "PBEsol": 162.31}], "agreement": {"margin": 0.1, "all methods": {"on_each_member's_sign": {"agree": 2, "disagree": 0}, "on_each_pair's_order": {"agree": 1, "disagree": 0}}, "RPBE against r²SCAN": {"on_each_member's_sign": {"agree": 2, "disagree": 0}, "on_each_pair's_order": {"agree": 1, "disagree": 0}, "mean_difference": 0.065, "mean_absolute_difference_as_percent_of_the_mean_size": 0.0, "mean_absolute_difference_in_changes_between_members_as_percent_of_their_mean_size": 12.0}, "PBEsol against r²SCAN": {"on_each_member's_sign": {"agree": 2, "disagree": 0}, "on_each_pair's_order": {"agree": 1, "disagree": 0}, "mean_difference": 0.145, "mean_absolute_difference_as_percent_of_the_mean_size": 0.1, "mean_absolute_difference_in_changes_between_members_as_percent_of_their_mean_size": 12.0}}}, {"quantity": "shift from free PhSH's S bonded to H and C, in eV", "methods_and_checks": ["Plane-wave PAW DFT in VASP 6.6.1, as the difference of total energies with and without a core hole, corrected on a surface for the hole's periodic images. Each functional takes the same structure, which r²SCAN+rVV10 in our DFT code relaxed, mostly from a learned potential's proposal. Each element's binding energies are tied to one measured line, so the functionals' agreement on their size shows little, and it's their changes between members that test them. The runs have a frozen core, and on our test molecules r²SCAN's 2p shifts of Al, Si, P and S were on average 6 to 7% larger than all-electron PySCF's, by up to 0.6 eV, and some metals' were off by as large a share or more. A small shift whose initial- and final-state parts nearly cancel can be off by a larger one. A member with unlike atoms of an element gives the sort that its note names. Unless the quantity names an element, that atom can be of another element from one member to the next, as the one that binds comes first. Outside metals each face has its own zero, its vacuum level, so a change of binding energy between faces includes that of their potentials, and spectra wouldn't show it as it stands. Members can differ in their site and coverage, and their own records have the known errors."], "members": [{"member": "bare Ru(0001)", "note": "2p3/2 of S in C6H5S, bonded to C, and to 2 Ru of the surface; counted from free PhSH's S bonded to H and C; its sort is unchecked against measurements", "r²SCAN": -1.96, "RPBE": -2.03, "PBEsol": -1.74}, {"member": "Ru(0001), with a quarter layer of O in hcp hollows (2×2)", "note": "2p3/2 of S in C6H5S, bonded to C, and to 2 Ru of the surface; counted from free PhSH's S bonded to H and C; its sort is unchecked against measurements", "r²SCAN": -2.05, "RPBE": -2.1, "PBEsol": -1.82}], "agreement": {"margin": 0.1, "all methods": {"on_each_member's_sign": {"agree": 2, "disagree": 0}, "on_each_pair's_order": {"agree": 0, "disagree": 0, "too_close_to_tell": 1}}, "RPBE against r²SCAN": {"on_each_member's_sign": {"agree": 2, "disagree": 0}, "on_each_pair's_order": {"agree": 0, "disagree": 0, "too_close_to_tell": 1}, "mean_difference": -0.06, "mean_absolute_difference_as_percent_of_the_mean_size": 3.0, "mean_absolute_difference_in_changes_between_members_as_percent_of_their_mean_size": null}, "PBEsol against r²SCAN": {"on_each_member's_sign": {"agree": 2, "disagree": 0}, "on_each_pair's_order": {"agree": 0, "disagree": 0, "too_close_to_tell": 1}, "mean_difference": 0.225, "mean_absolute_difference_as_percent_of_the_mean_size": 11.2, "mean_absolute_difference_in_changes_between_members_as_percent_of_their_mean_size": null}}}, {"quantity": "C 1s binding energy from the Fermi level, in eV", "methods_and_checks": ["Plane-wave PAW DFT in VASP 6.6.1, as the difference of total energies with and without a core hole, corrected on a surface for the hole's periodic images. Each functional takes the same structure, which r²SCAN+rVV10 in our DFT code relaxed, mostly from a learned potential's proposal. Each element's binding energies are tied to one measured line, so the functionals' agreement on their size shows little, and it's their changes between members that test them. The runs have a frozen core, and on our test molecules r²SCAN's 2p shifts of Al, Si, P and S were on average 6 to 7% larger than all-electron PySCF's, by up to 0.6 eV, and some metals' were off by as large a share or more. A small shift whose initial- and final-state parts nearly cancel can be off by a larger one. A member with unlike atoms of an element gives the sort that its note names. Unless the quantity names an element, that atom can be of another element from one member to the next, as the one that binds comes first. Outside metals each face has its own zero, its vacuum level, so a change of binding energy between faces includes that of their potentials, and spectra wouldn't show it as it stands. Members can differ in their site and coverage, and their own records have the known errors."], "members": [{"member": "bare Ru(0001)", "note": "1s of C in C6H5S, bonded to H and 2 C, and to Ru of the surface; the mean of 2 at 284.20 and 2 at 284.50 in r²SCAN; its sort is unchecked against measurements", "r²SCAN": 284.35, "RPBE": 284.34, "PBEsol": 284.44}, {"member": "Ru(0001), with a quarter layer of O in hcp hollows (2×2)", "note": "1s of C in C6H5S, bonded to 2 C and S, and to Ru of the surface; its sort is unchecked against measurements", "r²SCAN": 284.2, "RPBE": 284.24, "PBEsol": 284.39}]}, {"quantity": "shift from free PhSH's C bonded to H and 2 C, in eV", "methods_and_checks": ["Plane-wave PAW DFT in VASP 6.6.1, as the difference of total energies with and without a core hole, corrected on a surface for the hole's periodic images. Each functional takes the same structure, which r²SCAN+rVV10 in our DFT code relaxed, mostly from a learned potential's proposal. Each element's binding energies are tied to one measured line, so the functionals' agreement on their size shows little, and it's their changes between members that test them. The runs have a frozen core, and on our test molecules r²SCAN's 2p shifts of Al, Si, P and S were on average 6 to 7% larger than all-electron PySCF's, by up to 0.6 eV, and some metals' were off by as large a share or more. A small shift whose initial- and final-state parts nearly cancel can be off by a larger one. A member with unlike atoms of an element gives the sort that its note names. Unless the quantity names an element, that atom can be of another element from one member to the next, as the one that binds comes first. Outside metals each face has its own zero, its vacuum level, so a change of binding energy between faces includes that of their potentials, and spectra wouldn't show it as it stands. Members can differ in their site and coverage, and their own records have the known errors."], "members": [{"member": "bare Ru(0001)", "note": "1s of C in C6H5S, bonded to H and 2 C, and to Ru of the surface; the mean of 2 at -1.12 and 2 at -0.54 in r²SCAN; counted from free PhSH's C bonded to H and 2 C (the mean of 2 such atoms, at 290.37 eV in r²SCAN) and free PhSH's C bonded to H and 2 C (the one at 290.09 eV in r²SCAN, 1.39 and 1.39 Å from its heavy neighbours); its sort is unchecked against measurements. Of its like atoms that share a line, only the one with the hole gives the shift. They differ in the gas, so a step to another member can include a change of atom.", "r²SCAN": -0.83, "RPBE": -0.91, "PBEsol": -0.69}, {"member": "Ru(0001), with a quarter layer of O in hcp hollows (2×2)", "note": "1s of C in C6H5S, bonded to H and 2 C, and to Ru of the surface; the mean of 3 at -1.28 and 1 at -0.71 in r²SCAN; counted from free PhSH's C bonded to H and 2 C (the mean of 2 such atoms, at 290.37 eV in r²SCAN) and free PhSH's C bonded to H and 2 C (the mean of 2 such atoms, at 290.26 eV in r²SCAN); its sort is unchecked against measurements. Of its like atoms that share a line, only the one with the hole gives the shift. They differ in the gas, so a step to another member can include a change of atom.", "r²SCAN": -1.14, "RPBE": -1.18, "PBEsol": -0.97}], "agreement": {"margin": 0.1, "all methods": {"on_each_member's_sign": {"agree": 2, "disagree": 0}, "on_each_pair's_order": {"agree": 1, "disagree": 0}}, "RPBE against r²SCAN": {"on_each_member's_sign": {"agree": 2, "disagree": 0}, "on_each_pair's_order": {"agree": 1, "disagree": 0}, "mean_difference": -0.06, "mean_absolute_difference_as_percent_of_the_mean_size": 6.1, "mean_absolute_difference_in_changes_between_members_as_percent_of_their_mean_size": 12.9}, "PBEsol against r²SCAN": {"on_each_member's_sign": {"agree": 2, "disagree": 0}, "on_each_pair's_order": {"agree": 1, "disagree": 0}, "mean_difference": 0.155, "mean_absolute_difference_as_percent_of_the_mean_size": 15.7, "mean_absolute_difference_in_changes_between_members_as_percent_of_their_mean_size": 9.7}}}, {"quantity": "shift from free PhSH's C bonded to 2 C and S, in eV", "methods_and_checks": ["Plane-wave PAW DFT in VASP 6.6.1, as the difference of total energies with and without a core hole, corrected on a surface for the hole's periodic images. Each functional takes the same structure, which r²SCAN+rVV10 in our DFT code relaxed, mostly from a learned potential's proposal. Each element's binding energies are tied to one measured line, so the functionals' agreement on their size shows little, and it's their changes between members that test them. The runs have a frozen core, and on our test molecules r²SCAN's 2p shifts of Al, Si, P and S were on average 6 to 7% larger than all-electron PySCF's, by up to 0.6 eV, and some metals' were off by as large a share or more. A small shift whose initial- and final-state parts nearly cancel can be off by a larger one. A member with unlike atoms of an element gives the sort that its note names. Unless the quantity names an element, that atom can be of another element from one member to the next, as the one that binds comes first. Outside metals each face has its own zero, its vacuum level, so a change of binding energy between faces includes that of their potentials, and spectra wouldn't show it as it stands. Members can differ in their site and coverage, and their own records have the known errors."], "members": [{"member": "bare Ru(0001)", "note": "1s of C in C6H5S, bonded to 2 C and S, and to Ru of the surface; counted from free PhSH's C bonded to 2 C and S; its sort is unchecked against measurements", "r²SCAN": -1.43, "RPBE": -1.49, "PBEsol": -1.27}, {"member": "Ru(0001), with a quarter layer of O in hcp hollows (2×2)", "note": "1s of C in C6H5S, bonded to 2 C and S, and to Ru of the surface; counted from free PhSH's C bonded to 2 C and S; its sort is unchecked against measurements", "r²SCAN": -1.74, "RPBE": -1.76, "PBEsol": -1.55}], "agreement": {"margin": 0.1, "all methods": {"on_each_member's_sign": {"agree": 2, "disagree": 0}, "on_each_pair's_order": {"agree": 1, "disagree": 0}}, "RPBE against r²SCAN": {"on_each_member's_sign": {"agree": 2, "disagree": 0}, "on_each_pair's_order": {"agree": 1, "disagree": 0}, "mean_difference": -0.04, "mean_absolute_difference_as_percent_of_the_mean_size": 2.5, "mean_absolute_difference_in_changes_between_members_as_percent_of_their_mean_size": 12.9}, "PBEsol against r²SCAN": {"on_each_member's_sign": {"agree": 2, "disagree": 0}, "on_each_pair's_order": {"agree": 1, "disagree": 0}, "mean_difference": 0.175, "mean_absolute_difference_as_percent_of_the_mean_size": 11.0, "mean_absolute_difference_in_changes_between_members_as_percent_of_their_mean_size": 9.7}}}, {"quantity": "shift from the substrate's own line, of a surface atom that the species has changed, in eV", "methods_and_checks": ["Plane-wave PAW DFT in VASP 6.6.1, as the difference of total energies with and without a core hole, corrected on a surface for the hole's periodic images. Each functional takes the same structure, which r²SCAN+rVV10 in our DFT code relaxed, mostly from a learned potential's proposal. Each element's binding energies are tied to one measured line, so the functionals' agreement on their size shows little, and it's their changes between members that test them. The runs have a frozen core, and on our test molecules r²SCAN's 2p shifts of Al, Si, P and S were on average 6 to 7% larger than all-electron PySCF's, by up to 0.6 eV, and some metals' were off by as large a share or more. A small shift whose initial- and final-state parts nearly cancel can be off by a larger one. A member with unlike atoms of an element gives the sort that its note names. Unless the quantity names an element, that atom can be of another element from one member to the next, as the one that binds comes first. Outside metals each face has its own zero, its vacuum level, so a change of binding energy between faces includes that of their potentials, and spectra wouldn't show it as it stands. Members can differ in their site and coverage, and their own records have the known errors."], "members": [{"member": "bare Ru(0001)", "note": "3d5/2 of surface Ru bonded to 9 Ru, and to 2 C of the species; its sort is unchecked against measurements", "r²SCAN": -0.26, "RPBE": -0.23, "PBEsol": -0.22}, {"member": "Ru(0001), with a quarter layer of O in hcp hollows (2×2)", "note": "3d5/2 of surface Ru bonded to 9 Ru, and to 2 C of the species; its sort is unchecked against measurements", "r²SCAN": -0.39, "RPBE": -0.35, "PBEsol": -0.33}], "agreement": {"margin": 0.1, "all methods": {"on_each_member's_sign": {"agree": 2, "disagree": 0}, "on_each_pair's_order": {"agree": 1, "disagree": 0}}, "RPBE against r²SCAN": {"on_each_member's_sign": {"agree": 2, "disagree": 0}, "on_each_pair's_order": {"agree": 1, "disagree": 0}, "mean_difference": 0.035, "mean_absolute_difference_as_percent_of_the_mean_size": 10.8, "mean_absolute_difference_in_changes_between_members_as_percent_of_their_mean_size": 7.7}, "PBEsol against r²SCAN": {"on_each_member's_sign": {"agree": 2, "disagree": 0}, "on_each_pair's_order": {"agree": 1, "disagree": 0}, "mean_difference": 0.05, "mean_absolute_difference_as_percent_of_the_mean_size": 15.4, "mean_absolute_difference_in_changes_between_members_as_percent_of_their_mean_size": 15.4}}}]}